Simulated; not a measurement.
{"formula": "Dy2FeGa8", "space_group": "P4/mmm", "property": "relaxed structure and formation energy", "method": {"name": "r²SCAN", "program": "our DFT code", "known_error": "On magnetic metals in our tests, it missed measured formation enthalpies by 0.08 eV per atom and volumes by 2% on average. Its competing phases and elements may have used one too. Put on one zero, their energies agreed within 0.13 meV per atom in nine of ten, but about one magnetic run in fifty ended in another state."}, "notes": ["A learned potential took the relaxation's first steps, and DFT finished it. No distortion of lower symmetry was looked for, except any that an order of spins or orbitals brings, so the crystal may be unstable against one.", "The hull is built from a list of measured and predicted phases of these elements, in the same method. Most of those were relaxed by a learned potential and then loosely by DFT, which in a few left the potential's cell as it was.", "The states at the Fermi level are averaged over about 0.1 eV.", "A label such as Ga1 counts that element's sites, in the structure's order.", "Our list of phases has no other structure of this formula, so none was compared.", "Dy is calculated as trivalent, with its 4f electrons held in the core, so their moment and levels are left out. Its PAW file is pslibrary's, regenerated with an added f projector that was set by agreement with VASP.", "Holding 4f in the core leaves false steps in formation energy from one lanthanide to the next. The energy above the hull mostly cancels these steps. r²SCAN puts the magnetic metals Cr, Fe and Co too low in energy beside many of their compounds, so one that has been made can seem unstable, most of all where that element is among its competing phases. In our tests, the formation energies of CoSb, Co₂P, Zr₂Co, HfCo₂, FeGe, FeSi and Cr₃Si lay about 0.1 to 0.2 eV per atom above measured ones, but those of Pt's alloys with Cr or Fe (CrPt₃, FePt, FePt₃ and Fe₃Pt) lay about as far below. A frozen 4f shell overstates the lanthanides' contraction. In our r²SCAN tests against measured cells, insulators' volumes were typically 2% too large with Pr or Nd and 1 to 2% too small with Dy to Tm, against 0.5% too large with Y, La or Lu.", "r²SCAN can give a metal moments that are too large, or that the real one lacks, and can choose the wrong order."], "values": {"formation_energy_eV_per_atom": -0.449, "energy_above_hull_meV_per_atom": 16, "band_gap_eV": 0.0, "states_at_fermi_level_per_eV_per_atom": 0.32, "unenhanced_sommerfeld_coefficient_mJ_per_K2_per_mol_of_atoms": 0.76, "density_g_per_cm3": 7.93, "volume_Å3_per_atom": 17.87, "magnetic_order_without_4f_moments": "antiferromagnetic", "kind_of_order_is_decided_in_this_method": true, "net_moment_without_4f_moments_μB_per_formula_unit": 0.0, "dimensions_of_bonding": 3, "is_polar": false, "nearest_neighbours_Å": {"Fe–Ga": 2.48, "Ga–Ga": 2.6, "Dy–Ga": 2.98}, "neighbours": {"Dy": "12 Ga (8 at 2.98 and 4 at 3.00 Å)", "Fe": "8 Ga at 2.48 Å [cube]", "Ga1": "8 Ga (4 at 2.98 and 4 at 3.01 Å) and 4 Dy at 3.00 Å [cuboctahedron]", "Ga2": "8 Ga (4 at 2.97 and 4 at 3.01 Å) and 4 Dy at 2.98 Å [cuboctahedron]", "Ga3": "2 Fe at 2.48 Å, 7 Ga (1 at 2.60, 2 at 2.97 and 4 at 2.98 Å) and 2 Dy at 2.98 Å"}, "shortest_distances_of_other_pairs_Å": {"Dy–Fe": 3.41}, "lowest_mixture_of_other_formulas": [{"formula": "DyFeGa5", "space_group": "P4/mmm", "share_of_atoms": 0.636, "formation_energy_eV_per_atom": -0.394, "structure_is_by_analogy": true}, {"formula": "DyGa3", "space_group": "P6_3/mmc", "share_of_atoms": 0.364, "formation_energy_eV_per_atom": -0.59, "structure_is_from": "the Materials Project"}], "energy_above_that_mixture_meV_per_atom": 16}, "structure": {"cell": {"a": 4.21, "c": 11.09}, "sites": [["Dy", "2g", 0, 0, 0.3077], ["Fe", "1a", 0, 0, 0], ["Ga", "2e", 0, 0.5, 0.5], ["Ga", "2h", 0.5, 0.5, 0.3061], ["Ga", "4i", 0, 0.5, 0.1174]], "relaxed_in": "r²SCAN", "before_relaxation": {"source": "a calculated one from the Materials Project", "space_group": "P4/mmm", "cell": {"a": 4.264, "c": 11.165}, "sites": [["Dy", "2g", 0, 0, 0.3034], ["Fe", "1a", 0, 0, 0], ["Ga", "2e", 0, 0.5, 0.5], ["Ga", "2h", 0.5, 0.5, 0.302], ["Ga", "4i", 0, 0.5, 0.1143]]}}, "notes_on_the_results": {"notes": ["The formation energy is relative to hcp Dy (taken without spin, though weak 5d moments would lower it by about 20 meV per atom), ferromagnetic bcc Fe and α-Ga.", "The relaxed crystal is itself among the listed phases, one from the Materials Project, and the Materials Project or the COD lists a sample in its space group."]}, "run_times": {"relaxation_and_ground_state": ["The learned potential PET-OMat, first guess at the structure, which DFT may not use (11 atoms): 6 s on 4 vCPUs (AMD EPYC).", "Our DFT code, r²SCAN single point, 6 runs (11 atoms): from 9 s (256 k-points, light settings) to 22 s (256 k-points, spin-polarised, light settings) on 4 vCPUs (AMD EPYC), summing to 1.8 min.", "Our DFT code, r²SCAN single point, 10 runs (spin-polarised): from 13 s (22 atoms, 100 k-points, light settings) to 31 s (22 atoms, 128 k-points, light settings) on 16 vCPUs (AMD EPYC), summing to 3.2 min.", "Our DFT code, r²SCAN relaxation, 4 runs (spin-polarised): from 11 s (11 atoms, 196 k-points, 5 steps) to 26 s (22 atoms, 243 k-points, 4 steps) on 16 vCPUs (AMD EPYC), summing to 78 s.", "Our DFT code, r²SCAN single point with band energies (22 atoms, 243 k-points, bands at 60 k-points, spin-polarised): 35 s on 16 vCPUs (AMD EPYC).", "Together these used 88 vCPU-minutes."]}}